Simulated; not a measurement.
{"formula": "La6Sn2AsTe3", "space_group": "C2/m", "property": "Bader charges", "method": {"name": "r²SCAN+rVV10, with Bader's analysis of the density", "program": "our DFT code", "known_error": "In our tests on over 100 crystals, our DFT code's and VASP's mean charges of an element differed by 0.01 e in the median, and by about 0.3 e at most, in perchlorates, where our DFT code's match a calculation with all the electrons."}, "notes": ["Sites are numbered by element in the order of the structure's list, and are given only where an element's atoms differ by 0.05 e or more.", "A Bader charge is not an oxidation state: in a salt it's usually smaller, and in an alloy it also counts how the atoms share the space.", "Our own script averages the atoms' charges, and gives any maximum of the density on a bond between two like atoms of a non-metal or metalloid to those atoms.", "Electrons between the atoms, as in an electride, count as an atom's unless the density has a maximum there.", "The values leave out spin–orbit coupling."], "structure": {"cell": {"a": 19.964, "b": 4.561, "c": 9.178, "beta": 103.6}, "sites": [["La", "4i", 0.16, 0, 0.0864], ["La", "4i", 0.1687, 0, 0.5771], ["La", "4i", 0.4978, 0, 0.7668], ["Sn", "4i", 0.3347, 0, 0.6693], ["As", "2a", 0, 0, 0], ["Te", "2c", 0, 0, 0.5], ["Te", "4i", 0.3327, 0, 0.1659]], "relaxed_in": "r²SCAN+rVV10", "starting_structure": "a calculated one from the Alexandria database"}, "values": {"mean_charges_e": {"La": 1.56, "Sn": -1.77, "As": -1.77, "Te": -1.34}, "charges_of_unlike_sites_e": {"La1": 1.55, "La2": 1.52, "La3": 1.6}, "mean_basin_volumes_Å3": {"La": 24.7, "Sn": 44.0, "As": 37.8, "Te": 44.0}}, "ground_state": {"method": "r²SCAN+rVV10", "program": "our DFT code", "energy_above_hull_meV_per_atom": 13, "magnetic_order": "none"}, "run_times": {"this_property": ["Our DFT code, r²SCAN+rVV10 single point with Bader charges (12 atoms, 240 k-points): 35 s on 16 vCPUs (AMD EPYC)."]}}